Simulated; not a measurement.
{"formula": "SrCa2AgN", "space_group": "P4/mmm", "property": "relaxed structure and formation energy", "method": {"name": "r²SCAN+rVV10", "program": "dft"}, "notes": ["A learned potential took the relaxation's first steps, and DFT finished it. No distortion of lower symmetry was looked for, except any that an order of spins or orbitals brings, so the crystal may be unstable against one.", "The hull is built from a list of measured and predicted phases of these elements, in the same method. Most of those were relaxed by a learned potential and then loosely by DFT, which in a few left the potential's cell as it was.", "In our tests the cohesive energies of 22 transition metals missed by 0.4 eV per atom on average, and a compound carries its elements' errors in proportion.", "The states at the Fermi level are averaged over about 0.1 eV.", "Our list of phases has no other structure of this formula, so none was compared."], "structure": {"cell": {"a": 4.831, "c": 5.24}, "sites": [["Sr", "1a", 0, 0, 0], ["Ca", "2e", 0, 0.5, 0.5], ["Ag", "1c", 0.5, 0.5, 0], ["N", "1b", 0, 0, 0.5]], "relaxed_in": "r²SCAN+rVV10", "before_relaxation": {"source": "a calculated one from the Alexandria database", "space_group": "P4/mmm", "cell": {"a": 4.889, "c": 5.293}, "sites": [["Sr", "1a", 0, 0, 0], ["Ca", "2e", 0, 0.5, 0.5], ["Ag", "1c", 0.5, 0.5, 0], ["N", "1b", 0, 0, 0.5]]}}, "values": {"formation_energy_eV_per_atom": -0.572, "energy_above_hull_meV_per_atom": 92, "cohesive_energy_eV_per_atom": 3.44, "band_gap_eV": 0.0, "states_at_fermi_level_per_eV_per_atom": 0.53, "unenhanced_sommerfeld_coefficient_mJ_per_K2_per_mol_of_atoms": 1.25, "density_g_per_cm3": 3.93, "volume_Å3_per_atom": 24.46, "magnetic_order": "none", "dimensions_of_bonding": 3, "is_polar": false, "nearest_neighbours_Å": {"Ca–N": 2.42, "Sr–N": 2.62, "Sr–Ag": 3.42}, "neighbours": {"Sr": "2 N at 2.62 Å (180° apart) and 4 Ag at 3.42 Å", "Ca": "2 N at 2.42 Å (180° apart), 4 Ca at 3.42 Å, 4 Sr at 3.56 Å and 4 Ag at 3.56 Å", "Ag": "4 Sr at 3.42 Å and 8 Ca at 3.56 Å [cuboctahedron]", "N": "4 Ca at 2.42 Å and 2 Sr at 2.62 Å [NCa₄Sr₂ octahedron]"}, "lowest_mixture_of_other_formulas": [{"formula": "Ca2N", "space_group": "R-3m", "share_of_atoms": 0.6, "formation_energy_eV_per_atom": -0.931, "structure_is_from": "the Materials Project"}, {"formula": "SrAg", "space_group": "Pnma", "share_of_atoms": 0.4, "formation_energy_eV_per_atom": -0.262, "structure_is_from": "the Materials Project"}], "energy_above_that_mixture_meV_per_atom": 92}, "notes_on_the_results": {"notes": ["The formation energy is relative to fcc Sr (ferromagnetic in r²SCAN+rVV10, unlike the real metal; the moments lower that metal by about 8 meV per Sr atom), fcc Ca, fcc Ag and N₂ molecules.", "No moments survive from a start with parallel spins."], "on_the_method": {"known_error": "On compounds with a large volume per atom in our tests, it missed measured formation enthalpies by 0.06 eV per atom and volumes by 1.7% on average. Its competing phases and elements may have used any of our builds. Put on one zero, their energies agreed within 0.13 meV per atom in nine of ten, but about one magnetic run in fifty ended in another state."}}, "run_times": {"relaxation_and_ground_state": ["The learned potential PET-MAD, first guess at the structure, which DFT may not use (5 atoms): 16 s on 4 vCPUs (AMD EPYC).", "r²SCAN+rVV10 single point, 4 runs (5 atoms): from 4 s (250 k-points, light settings) to 19 s (250 k-points, spin-polarised, light settings) on 4 vCPUs, summing to 45 s.", "r²SCAN+rVV10 relaxation (5 atoms, 320 k-points, 5 steps): 15 s on 4 vCPUs (Intel Xeon).", "r²SCAN+rVV10 relaxation (5 atoms, 700 k-points, 4 steps): 16 s on 16 vCPUs (Intel Xeon).", "r²SCAN+rVV10 single point with band energies (5 atoms, 360 k-points, bands at 186 k-points): 7 s on 4 vCPUs (AMD EPYC).", "Together these used 9.8 vCPU-minutes."]}}